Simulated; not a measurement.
{"formula": "W10O29", "space_group": "P2/m", "property": "relaxed structure and ground state", "method": {"name": "vdW-DF-cx", "program": "VASP 6.6.1", "in_general": "The crystal is relaxed with density functional theory in VASP, a plane-wave PAW code, using vdW-DF-cx, a nonlocal van der Waals functional, with spin. DFT starts from a learned potential's guess (PET-MAD or PET-OMat) where that lies near the starting structure, and from the starting structure too where the guess goes far. A few collinear magnetic orders are tried wherever a moment survives, and the relaxation keeps the starting symmetry unless such an order lowers it. All this is at 0 K, for perfectly ordered crystals, without zero-point energy, spin–orbit coupling or a Hubbard U. VASP gives the energies, forces and stresses, and our own optimiser moves the atoms and the cell, with the stress corrected for the finite cutoff."}, "values": {"volume_Å3_per_atom": 13.89, "density_g_per_cm3": 7.06, "formation_energy_eV_per_atom": -2.206, "band_gap_eV": 0.0, "magnetic_order": "none"}, "structure": {"cell": {"a": 12.095, "b": 3.791, "c": 23.704, "beta": 94.46}, "sites": [["W", "2m", 0.017, 0, 0.8231], ["W", "2m", 0.114, 0, 0.3297], ["W", "2m", 0.1445, 0, 0.9737], ["W", "2m", 0.1757, 0, 0.6189], ["W", "2m", 0.2343, 0, 0.4863], ["W", "2m", 0.2719, 0, 0.124], ["W", "2m", 0.3079, 0, 0.7727], ["W", "2m", 0.4003, 0, 0.2762], ["W", "2m", 0.436, 0, 0.9248], ["W", "2m", 0.4739, 0, 0.5676], ["O", "1a", 0, 0, 0], ["O", "1d", 0.5, 0, 0], ["O", "2m", 0.0346, 0, 0.6389], ["O", "2m", 0.0519, 0, 0.2588], ["O", "2m", 0.0827, 0, 0.8956], ["O", "2m", 0.1221, 0, 0.5321], ["O", "2m", 0.1262, 0, 0.1534], ["O", "2m", 0.1613, 0, 0.7908], ["O", "2m", 0.1715, 0, 0.4162], ["O", "2m", 0.2092, 0, 0.0506], ["O", "2m", 0.2509, 0, 0.6868], ["O", "2m", 0.2598, 0, 0.3124], ["O", "2m", 0.2912, 0, 0.9486], ["O", "2m", 0.3189, 0, 0.574], ["O", "2m", 0.3342, 0, 0.2061], ["O", "2m", 0.3693, 0, 0.8449], ["O", "2m", 0.4011, 0, 0.4794], ["O", "2m", 0.418, 0, 0.103], ["O", "2m", 0.4548, 0, 0.7431], ["O", "2m", 0.468, 0, 0.3621], ["O", "2n", 0.0175, 0.5, 0.818], ["O", "2n", 0.1138, 0.5, 0.3382], ["O", "2n", 0.1447, 0.5, 0.9732], ["O", "2n", 0.1788, 0.5, 0.6106], ["O", "2n", 0.2522, 0.5, 0.4892], ["O", "2n", 0.2719, 0.5, 0.1283], ["O", "2n", 0.3073, 0.5, 0.7659], ["O", "2n", 0.4022, 0.5, 0.2844], ["O", "2n", 0.4365, 0.5, 0.9223], ["O", "2n", 0.4726, 0.5, 0.5617]], "relaxed_in": "vdW-DF-cx", "starting_structure": "a measured one from the Crystallography Open Database", "before_relaxation": {"space_group": "P2/m", "cell": {"a": 12.1, "b": 3.78, "c": 23.4, "beta": 95}, "sites": [["W", "2m", 0.019, 0, 0.822], ["W", "2m", 0.11, 0, 0.331], ["W", "2m", 0.147, 0, 0.974], ["W", "2m", 0.178, 0, 0.618], ["W", "2m", 0.24, 0, 0.483], ["W", "2m", 0.273, 0, 0.128], ["W", "2m", 0.308, 0, 0.771], ["W", "2m", 0.403, 0, 0.28], ["W", "2m", 0.437, 0, 0.923], ["W", "2m", 0.47, 0, 0.568], ["O", "1a", 0, 0, 0], ["O", "1d", 0.5, 0, 0], ["O", "2m", 0.034, 0, 0.643], ["O", "2m", 0.046, 0, 0.255], ["O", "2m", 0.083, 0, 0.898], ["O", "2m", 0.105, 0, 0.525], ["O", "2m", 0.127, 0, 0.153], ["O", "2m", 0.163, 0, 0.796], ["O", "2m", 0.175, 0, 0.407], ["O", "2m", 0.21, 0, 0.051], ["O", "2m", 0.243, 0, 0.694], ["O", "2m", 0.257, 0, 0.306], ["O", "2m", 0.292, 0, 0.948], ["O", "2m", 0.313, 0, 0.578], ["O", "2m", 0.338, 0, 0.204], ["O", "2m", 0.372, 0, 0.847], ["O", "2m", 0.4, 0, 0.474], ["O", "2m", 0.418, 0, 0.103], ["O", "2m", 0.452, 0, 0.745], ["O", "2m", 0.467, 0, 0.356], ["O", "2n", 0.019, 0.5, 0.822], ["O", "2n", 0.11, 0.5, 0.331], ["O", "2n", 0.147, 0.5, 0.974], ["O", "2n", 0.178, 0.5, 0.618], ["O", "2n", 0.24, 0.5, 0.483], ["O", "2n", 0.273, 0.5, 0.128], ["O", "2n", 0.308, 0.5, 0.771], ["O", "2n", 0.403, 0.5, 0.28], ["O", "2n", 0.437, 0.5, 0.923], ["O", "2n", 0.47, 0.5, 0.568]]}}, "measured": ["Measured at an unlisted temperature: a = 12.100 Å, b = 3.780 Å, c = 23.400 Å and β = 95.00° (Arkiv foer Kemi 1, 513, 1949; COD 1538317). The relaxed volume is 1.6% larger. In the measured cell, the relaxed fractional coordinates put every atom within 0.26 Å of its measured place. One W atom's nearest neighbours in the measured crystal include O at 1.88 Å, and in the relaxed one those two lie 2.13 Å apart."], "notes_on_the_results": {"notes": ["Relaxed W₁₀O₂₉: space group P2/m, 78 atoms in the primitive cell, 13.89 Å³ per atom, 7.06 g/cm³", "Neighbours: W1, W2, W3, W4, W6, W7, W8 and W9 have 6 O at 1.79 to 2.13 Å [WO₆ octahedron, uneven bonds, angles 73 to 101°]. W5 has 6 O at 1.77 to 2.24 Å [WO₆ octahedron, uneven bonds, angles 72 to 106°]. W10 has 6 O (5 at 1.76 to 1.95 and 1 at 2.21 Å) [WO₆ octahedron, uneven bonds, angles 74 to 106°]. O1, O2, O3, O5, O7, O8, O10, O12, O13, O16, O18, O19, O21, O22, O23, O24, O25, O26, O27, O28, O29 and O30 have 2 W at 1.81 to 2.00 Å (167 to 180° apart). O4, O9, O11, O15 and O20 have 2 W (1 at 1.76 to 1.79 and 1 at 2.03 to 2.13 Å) (169 to 179° apart). O6 has 2 W at 1.80 and 2.11 Å (113° apart). O14 and O17 have 3 W at 1.89 to 2.24 Å. The shortest W–W distance is 3.28 Å.", "DFT ends in this structure both from the starting structure and from a learned potential's guess.", "Formation energy: −2.206 eV per atom, from bcc W (space group Im-3m) and O₂ molecules.", "Magnetism: no moments. No lower state came from starting with parallel or opposed spins. A doubled cell would be over our limit of 80 atoms, and so spins that are one cell apart couldn't be opposed, as in W–W pairs at 3.79 Å. Moments that survive only when those are opposed would have been missed.", "Band gap (vdW-DF-cx): none, so it is a metal. Its Fermi level lies about 0.6 eV above a gap of about 0.7 eV, with 4 electrons between them for every 78 atoms. The density of states at the Fermi level, averaged over about 0.1 eV, is 0.11 per eV per atom."]}, "run_times": {"this_calculation": ["The learned potential PET-MAD, first guess at the structure, which DFT may not use (78 atoms): 38 s on 4 vCPUs (AMD EPYC).", "VASP, vdW-DF-cx single point, 11 runs (78 atoms): from 19 min (21 k-points, light settings) to 2.8 h (21 k-points, spin-polarised, light settings) on 32 vCPUs, summing to 7.8 h.", "The learned potential PET-OMat, finite-difference Hessian to precondition DFT's relaxation, 2 runs (78 atoms): 35 to 41 s each on 4 vCPUs (Intel Xeon).", "VASP, vdW-DF-cx relaxation, 2 runs (78 atoms): 4.0 h (10 k-points, 13 steps) and 8.5 h (20 k-points, 22 steps) on 32 vCPUs (Intel Xeon).", "VASP, vdW-DF-cx single point with band energies (78 atoms, 48 k-points, bands at 55 k-points): 97 min on 32 vCPUs (AMD EPYC).", "Together these used 698 vCPU-hours."]}}